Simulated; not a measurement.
{"material": "amorphous Hf₆₉Lu₂₄Zr₇ oxide", "nominal_atomic_percent": {"Hf": 23.96, "Lu": 8.33, "O": 65.28, "Zr": 2.43}, "how_its_cells_were_made": "The learned potential PET-MAD-S 1.6 cooled 6 melts of about 100 atoms (starting temperature 4300 to 4500 K) at 94 to 300 K/ps, with its pressure corrected to DFT's, to 45% of their starting temperature, and then to 300 K in a few ps. VASP, in r²SCAN+rVV10 without spin, then relaxed each glass's atoms and volume at 0 K. Springs kept the hot anions from pairing. So fast a quench leaves more disorder than a real glass has, and the composition may really crystallise or unmix.", "cell": "Number 2 of 6. One cell's values scatter about the glass's.", "atoms_in_the_cell": {"Hf": 24, "Lu": 8, "O": 64, "Zr": 2}, "structure": {"method": "A learned potential's quench, last relaxed in r²SCAN+rVV10 by our DFT code.", "cubic_cell_side_angstrom": 10.724, "positions_angstrom": {"Hf": [[9.38, 9.1, 6.79], [2.76, 4.23, 10.03], [7.69, 5.69, 1.51], [4.42, 10.07, 0.29], [5.6, 9.46, 6.22], [10.59, 4.51, 0.5], [5.56, 2.21, 1.35], [4.22, 1.55, 8.65], [2.27, 9.31, 8.01], [7.62, 6.81, 4.72], [9.44, 2.16, 2.43], [10.11, 7.34, 3.0], [1.06, 9.87, 2.13], [4.28, 5.17, 3.42], [7.57, 3.8, 7.22], [2.36, 2.64, 2.6], [7.24, 3.75, 4.01], [8.39, 6.26, 9.02], [1.36, 0.68, 5.14], [1.12, 6.28, 8.16], [1.09, 1.4, 10.1], [8.52, 1.09, 5.46], [3.08, 4.36, 6.15], [2.82, 7.24, 0.79]], "Lu": [[10.16, 8.82, 10.1], [8.32, 1.39, 9.94], [2.5, 7.65, 4.81], [7.83, 9.98, 1.96], [4.16, 10.24, 3.35], [6.0, 4.47, 9.93], [4.65, 6.95, 8.7], [0.11, 3.12, 7.59]], "O": [[0.72, 10.39, 0.23], [0.89, 6.45, 3.98], [2.97, 0.03, 9.48], [6.93, 2.47, 5.7], [2.26, 2.43, 8.72], [4.22, 8.71, 7.6], [4.2, 2.92, 7.08], [9.2, 4.9, 7.69], [10.37, 6.72, 9.49], [0.36, 3.71, 2.54], [9.91, 9.32, 2.54], [0.2, 9.46, 8.22], [7.59, 1.5, 1.23], [6.32, 4.08, 1.15], [5.7, 10.0, 1.85], [1.82, 2.86, 0.59], [7.27, 5.02, 5.61], [3.74, 6.03, 5.36], [6.71, 7.82, 6.12], [10.26, 0.02, 5.75], [1.89, 9.66, 4.01], [8.98, 2.36, 7.0], [8.59, 8.16, 8.38], [3.0, 9.3, 1.57], [7.78, 10.28, 6.57], [2.37, 4.16, 4.09], [6.54, 5.57, 8.18], [3.05, 5.32, 8.1], [8.55, 10.06, 10.66], [0.74, 4.4, 9.29], [1.56, 7.74, 6.77], [5.8, 0.09, 4.69], [1.73, 5.49, 0.61], [0.75, 1.14, 2.9], [4.33, 8.75, 4.84], [9.23, 5.62, 4.08], [6.93, 2.82, 8.87], [5.99, 2.32, 3.3], [3.47, 6.82, 2.66], [3.94, 3.74, 2.06], [8.68, 4.69, 10.42], [10.33, 1.45, 8.89], [8.54, 0.66, 3.49], [9.25, 2.93, 4.44], [4.43, 3.03, 10.11], [2.21, 7.61, 9.35], [1.01, 2.6, 5.65], [4.15, 5.69, 10.42], [3.22, 1.42, 4.26], [0.91, 7.89, 1.47], [8.41, 3.87, 2.32], [5.14, 0.58, 7.15], [9.72, 6.11, 1.47], [1.03, 4.98, 6.47], [7.9, 7.56, 2.75], [2.35, 0.05, 6.69], [4.81, 3.85, 4.9], [10.06, 2.36, 0.47], [5.54, 0.79, 10.16], [3.73, 1.14, 1.65], [6.35, 5.56, 3.29], [4.49, 8.22, 10.43], [7.03, 6.58, 10.58], [9.32, 7.96, 5.16]], "Zr": [[4.99, 1.85, 5.39], [0.21, 4.51, 4.45]]}}, "density": {"method": "The volume that VASP's r²SCAN+rVV10 gave after the learned potential's quench.", "known_error": "It was 4% from the measured density (root mean square) in 45 oxide glasses and dense films.", "g_per_cm3": 9.28}, "thermal_conductivity": {"method": "Calculated by the harmonic theory of Allen and Feldman, in r²SCAN+rVV10 without spin, by our plane-wave PAW DFT code. That relaxed the cell's atoms again at its volume, to 0.003 eV/Å, and found its force constants by perturbation theory, at 500 eV and Γ. They were interpolated to 4×4×4 wavevectors, with the long-ranged forces of the Born charges. A mode's diffusivity sums its couplings to the others by the heat flux, and we gave that sum's delta function a Gaussian's standard deviation of 1.1 meV, which is four spacings of the lower half of the modes. The modes have Bose–Einstein statistics, and the structure is frozen at every temperature. Anharmonicity, the long free paths of sound waves, any electrons' heat and a film's interfaces are left out.", "known_error": "It usually reads low, and it failed its check on films. For about 55 bulk oxide glasses at room temperature, it gave a median 0.8 of the measured value, and 0.65 to 1.1 for eight in ten. About a quarter of those were measured as diffusivities, which we multiplied by our own heat capacities. For 19 oxide and nitride films the median was 0.8 too, but that range was 0.5 to 1.6, and it predicted the changes between one laboratory's films no better than assuming none. In–Zn and In–Ga–Zn oxides read 0.45 to 0.75, and no oxide of Hf or Zr could be checked. Other temperatures are nearly unchecked, and the cold values can be much lower still, as Si₃N₄'s was at 100 K.", "at_300_k_w_per_m_k": 0.765, "along_x_y_and_z_at_300_k_w_per_m_k": [0.703, 0.815, 0.777], "by_temperature_w_per_m_k": {"100 K": 0.378, "150 K": 0.519, "200 K": 0.628, "250 K": 0.708, "300 K": 0.765, "400 K": 0.836, "500 K": 0.876, "600 K": 0.9}}, "dielectric_response": {"method": "Perturbation theory in r²SCAN+rVV10 by our DFT code, on a shifted 2×2×2 mesh, with the ions' part from the harmonic modes at Γ. One soft mode can dominate that part in a cell.", "known_error": "These weren't themselves checked against measurements. In 356 oxide cells both constants were a median 2% above those of a method in VASP, whose static constant erred by about 25% against measured oxides. That one was 1.6 to 1.8 times too high for five of nine films with much La or Zr, and only 0.4 to 0.6 of the four highest measured constants, those of Nb₂O₅, SrTa₂O₆, LaLuO₃ and a bismuth borate.", "electronic_dielectric_constant": 4.3, "static_dielectric_constant": 19.5, "mean_born_charges_e": {"Hf": 4.9, "Lu": 3.76, "O": -2.46, "Zr": 5.04}}, "notes_on_the_results": {"remarks": ["1 of the 6 melts showed Bragg peaks at first, and ended amorphous only when cooled again, faster."]}, "run_times": ["r²SCAN+rVV10 relaxation, perturbation theory with a field and Allen–Feldman sums in our DFT code (98 atoms): 929 s on 16 vCPUs (AMD EPYC)."]}